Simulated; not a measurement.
{"formula": "AgInSnS4", "space_group": "Imma", "property": "effective masses", "method": {"name": "r²SCAN without spin–orbit coupling or phonons, as the bare bands' conductivity masses, averaged over each edge's carriers at 300 K", "program": "The DFT code and BoltzTraP2 26.3.1", "known_error": "In our tests against HSE06 with spin–orbit coupling, r²SCAN's mean masses were 8% off for the electrons of 12 semiconductors and 13% off for the holes of nine, which were mostly too light."}, "notes": ["A carrier's mass is the harmonic mean over directions.", "The distance to the next band is the least at one k-point, among the states within 0.1 eV of the edge.", "Coordinates of k are in the reciprocal axes of the conventional cell.", "The remaining notes are on the crystal's structure and ground state.", "r²SCAN puts Cu's and Ag's filled d levels too high, so such a compound's gap is typically 0.6 to 1.1 eV too narrow, and can close."], "caution": "Some of these results are doubtful; see the notes after them.", "structure": {"cell": {"a": 7.65, "b": 7.657, "c": 10.825}, "sites": [["Ag", "4e", 0, 0.25, 0.6177], ["In", "4a", 0, 0, 0], ["Sn", "4c", 0.25, 0.25, 0.25], ["S", "8h", 0, 0.0186, 0.2457], ["S", "8i", 0.2324, 0.25, 0.014]], "relaxed_in": "r²SCAN", "starting_structure": "a calculated one from the Materials Project"}, "values": {"electron_mass_mₑ": 0.19, "electron_masses_by_direction_mₑ": {"along b": 0.17, "along c": 0.2, "along a": 0.22}, "electron_density_of_states_mass_mₑ": 0.18, "effective_density_of_conduction_states_at_300_K_per_cm3": 1.9e+18, "conduction_bottom_at": "Γ", "distance_to_the_next_conduction_band_eV": 0.21, "hole_mass_mₑ": 0.89, "hole_masses_by_direction_mₑ": {"along a": 0.52, "along c": 1.3, "along b": 1.6}, "hole_density_of_states_mass_mₑ": 3.1, "effective_density_of_valence_states_at_300_K_per_cm3": 1.4e+20, "valence_top_at": "near k = (0, 0.5, 0)", "distance_to_the_next_valence_band_eV": 0.06}, "ground_state": {"method": "r²SCAN", "program": "dft", "energy_above_hull_meV_per_atom": 0, "magnetic_order": "none"}, "notes_on_the_results": {"notes": ["A check of the slopes at some points suggests that the interpolation makes the holes about 8% too light."]}, "run_times": {"this_property": ["r²SCAN single point with band energies, 2 runs (14 atoms, 4×4×4 k-mesh): 12 s (bands at 1 k-point) and 18 s (bands at 38 k-points) on 4 vCPUs (AMD EPYC).", "r²SCAN single point with band energies, 5 runs (14 atoms, 4×4×4 k-mesh): from 15 s (bands at 255 k-points) to 19 s (bands at 242 k-points) on 16 vCPUs (AMD EPYC), summing to 82 s.", "BoltzTraP2, band interpolation and Boltzmann transport (14 atoms, 8 bands, 756 irreducible k-points): 20 s on 4 vCPUs (AMD EPYC).", "Together these used 25 vCPU-minutes."]}}